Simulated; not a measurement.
{"formula": "Ti3NiZn2", "space_group": "P4/mmm", "property": "plasma frequency and Fermi velocity", "method": {"name": "r²SCAN", "program": "The DFT code and BoltzTraP2 26.3.1", "known_error": "In our tests on 28 metals, its plasma frequencies missed the measured ones by 13% in the median and were mostly too high, most of all in the magnets Fe and FeSn, at 1.7 and 2.6 times the measured."}, "notes": ["BoltzTraP2 interpolated the bands from 216 irreducible k-points. The sums over the Fermi surface are at 300 K, without spin–orbit coupling. The plasma frequency is Drude's, unscreened. All electrons are taken to have one mean free path λ, which isn't calculated. Correlations that make electrons heavier are left out.", "These are the figures of the magnetic order that is given, and can change much with that order.", "The remaining notes are on the crystal's structure and ground state.", "r²SCAN can give a metal moments that are too large, or that the real one lacks, and can choose the wrong order."], "structure": {"cell": {"a": 3.063, "c": 9.457}, "sites": [["Ti", "1a", 0, 0, 0], ["Ti", "2g", 0, 0, 0.3482], ["Ni", "1d", 0.5, 0.5, 0.5], ["Zn", "2h", 0.5, 0.5, 0.1746]], "relaxed_in": "r²SCAN", "starting_structure": "a calculated one from the Alexandria database"}, "values": {"plasma_frequency_eV": 2.8, "rms_fermi_velocity_1e5_m_per_s": 3.23, "resistivity_times_mean_free_path_1e-16_ohm_m2": 21.3, "lowest_plasma_frequency_eV": 1.43, "highest_plasma_frequency_eV": 3.28, "resistivity_times_mean_free_path_along_best_axis_1e-16_ohm_m2": 15.9, "resistivity_times_mean_free_path_along_worst_axis_1e-16_ohm_m2": 66.4, "spin_polarisation_of_current_percent": -52}, "ground_state": {"method": "r²SCAN", "program": "dft", "energy_above_hull_meV_per_atom": 40, "magnetic_order": "ferrimagnetic"}, "notes_on_the_results": {"notes": ["The plasma frequency is 3.28 eV in the ab plane and 1.43 along c, with a root mean square of 2.80.", "The resistivity times λ is 15.9 × 10⁻¹⁶ Ω m² in the ab plane and 66.4 along c, with a harmonic mean of 21.3.", "The mean plasma frequency is 1.37 eV for the majority spin and 2.44 eV for the minority spin, which add in squares. In these sums the two spins have 0.20 and 0.23 states per eV and atom, with root-mean-square velocities of 2.31 and 3.85 × 10⁵ m/s. With one relaxation time, the current's spin polarisation is 52%, in favour of the minority spin."]}, "run_times": {"this_property": ["r²SCAN single point with band energies (6 atoms, 1,024 k-points, bands at 98 k-points, spin-polarised): 30 s on 4 vCPUs (Intel Xeon).", "r²SCAN single point with band energies, 2 runs (6 atoms, 1,024 k-points, spin-polarised): 7 s (bands at 216 k-points) and 9 s (bands at 320 k-points) on 16 vCPUs (AMD EPYC).", "BoltzTraP2, band interpolation and Boltzmann transport, 2 runs (6 atoms): 5 s (9 bands, 98 irreducible k-points) and 5 s (10 bands, 216 irreducible k-points) on 4 vCPUs (Intel Xeon).", "Together these used 6.9 vCPU-minutes."]}}